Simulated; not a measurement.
{"formula": "YInSe3", "space_group": "P3m1", "property": "infrared spectrum", "method": {"name": "r²SCAN+rVV10, from the harmonic vibrations at Γ and the Born charges, with the response to a field in r²SCAN", "program": "dft", "known_error": "In our tests of r²SCAN on 200 measured infrared and Raman lines of 41 crystals, half of the frequencies were within 1.6% and nine in ten within 7%, soft ones worst, but no intensity was compared with a measurement."}, "notes": ["By symmetry, the optical modes are 4A1 + 4E, seen in both Raman and infrared spectra.", "Only a few kinds of bond are examined in naming a mode's motion, so it may also stretch others.", "The lines are at their harmonic, transverse frequencies. Stability away from Γ wasn't calculated. Intensities are areas, averaged over directions and for a mole of the formula as it's written. A relative one has the largest as 100. Brackets give the direction of the field that is absorbed. Only the main shares of the kinetic energy are given."], "caution": "The crystal's structure or ground state is in some doubt; see the notes after the results.", "structure": {"cell": {"a": 4.145, "c": 9.659}, "sites": [["Y", "1a", 0, 0, 0], ["In", "1b", "1/3", "2/3", 0.4369], ["Se", "1a", 0, 0, 0.5527], ["Se", "1b", "1/3", "2/3", 0.1744], ["Se", "1c", "2/3", "1/3", 0.8544]], "relaxed_in": "r²SCAN+rVV10", "starting_structure": "a calculated one from the Alexandria database"}, "values": {"infrared_active_lines": 8, "strongest_line_cm-1": 176, "its_intensity_km_per_mol": 739, "total_intensity_km_per_mol": 1162, "highest_polar_longitudinal_frequency_cm-1": 266, "lines": [{"frequency_cm-1": 29, "symmetry": "E (⊥ c)", "relative_intensity": 0, "raman_active": true, "kinetic_energy": "Se 47%, In 36%, Y 17%"}, {"frequency_cm-1": 106, "symmetry": "A1 (∥ c)", "relative_intensity": 2, "raman_active": true, "kinetic_energy": "Se 66%, In 18%, Y 17%"}, {"frequency_cm-1": 113, "symmetry": "E (⊥ c)", "relative_intensity": 5, "raman_active": true, "kinetic_energy": "Se 91%"}, {"frequency_cm-1": 168, "symmetry": "A1 (∥ c)", "relative_intensity": 2, "raman_active": true, "kinetic_energy": "Se 82%, In 15%"}, {"frequency_cm-1": 176, "symmetry": "E (⊥ c)", "relative_intensity": 100, "raman_active": true, "kinetic_energy": "Y 52%, Se 46%"}, {"frequency_cm-1": 183, "symmetry": "E (⊥ c)", "relative_intensity": 17, "raman_active": true, "kinetic_energy": "Se 62%, In 36%", "motion": "stretches In–Se"}, {"frequency_cm-1": 215, "symmetry": "A1 (∥ c)", "relative_intensity": 11, "raman_active": true, "kinetic_energy": "Y 58%, Se 34%"}, {"frequency_cm-1": 249, "symmetry": "A1 (∥ c)", "relative_intensity": 19, "raman_active": true, "kinetic_energy": "Se 64%, In 33%", "motion": "stretches In–Se"}]}, "ground_state": {"method": "r²SCAN+rVV10", "program": "dft", "energy_above_hull_meV_per_atom": 29, "magnetic_order": "none"}, "notes_on_the_results": {"notes": ["The Born charges, as means over directions and each element's atoms, are 3.50 for Y, 2.80 for In and −2.10 for Se. A line's dipole needn't follow from the mean Born charges, since their principal values run from 2.41 to 4.04 for Y and from −2.78 to −0.40 for Se.", "The remaining notes are on the crystal's structure and ground state.", "At its size, the gap in r²SCAN+rVV10 is typically 20 to 40% too narrow, by our tests, and can be under half the real one."]}, "run_times": {"this_property": ["r²SCAN+rVV10 finite-difference Γ-point phonons with their ground state (5 atoms, 243 k-points): 41 s on 16 vCPUs (Intel Xeon).", "r²SCAN DFPT permittivity and Born charges with their ground state (5 atoms, 243 k-points, 576-point k-mesh for the density and further k-points of its own for the field's response): 42 s on 16 vCPUs (AMD EPYC).", "Together these used 22 vCPU-minutes."]}}